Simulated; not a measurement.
{"formula": "YTeO3(NO3)", "space_group": "Cmce", "property": "effective masses", "method": {"name": "r²SCAN+rVV10 without spin–orbit coupling or phonons, as the bare bands' conductivity masses, averaged over each edge's carriers at 300 K", "program": "The DFT code and BoltzTraP2 26.3.1"}, "notes": ["The layers lie in the ac plane.", "A carrier's mass is the harmonic mean over directions.", "The distance to the next band is the least at one k-point, among the states within 0.1 eV of the edge.", "A density-of-states mass gives the effective density of states at 300 K, and can lie under the conductivity mass where a band isn't parabolic.", "Coordinates of k are in the reciprocal axes of the conventional cell.", "The remaining notes are on the crystal's structure and ground state.", "The gap in r²SCAN+rVV10 is typically 20 to 30% too narrow, by our tests."], "caution": "Some of these results are doubtful; see the notes after them.", "structure": {"cell": {"a": 7.671, "b": 15.312, "c": 8.726}, "sites": [["Y", "8f", 0, 0.227, 0.0066], ["N", "8f", 0, 0.1015, 0.2616], ["Te", "8e", 0.25, 0.3952, 0.25], ["O", "8f", 0, 0.053, 0.3714], ["O", "8f", 0, 0.0761, 0.1249], ["O", "8f", 0, 0.1335, 0.8044], ["O", "8f", 0, 0.1859, 0.2783], ["O", "16g", 0.219, 0.1817, 0.5819]], "relaxed_in": "r²SCAN+rVV10", "starting_structure": "a calculated one from the Open Quantum Materials Database"}, "values": {"electron_mass_mₑ": 11, "electron_masses_by_direction_mₑ": {"along c": 7.4, "along a": 12, "along b": 15}, "electron_mass_within_layers_mₑ": 9.2, "electron_density_of_states_mass_mₑ": 7.6, "effective_density_of_conduction_states_at_300_K_per_cm3": 5.2e+20, "conduction_bottom_at": "zone-boundary point k = (0, 1, 0)", "distance_to_the_next_conduction_band_eV": 0.0, "hole_mass_mₑ": 3.7, "hole_masses_by_direction_mₑ": {"along a": 2.8, "along c": 3.4, "along b": 6.5}, "hole_mass_within_layers_mₑ": 3.1, "hole_density_of_states_mass_mₑ": 3.5, "effective_density_of_valence_states_at_300_K_per_cm3": 1.7e+20, "valence_top_at": "zone-boundary point k = (0, 1, 0)", "distance_to_the_next_valence_band_eV": 0.04}, "ground_state": {"method": "r²SCAN+rVV10", "program": "dft", "energy_above_hull_meV_per_atom": 20, "magnetic_order": "none"}, "notes_on_the_results": {"on_the_method": {"known_error": "We have no test on bands as narrow as its electrons' and holes', whose masses depend strongly on the functional, and whose real carriers often hop as small polarons."}}, "run_times": {"this_property": ["r²SCAN+rVV10 single point with band energies, 5 runs (36 atoms, 3×3×3 k-mesh): from 12 s (bands at 20 k-points) to 66 s (bands at 320 k-points) on 16 vCPUs, summing to 3.2 min.", "BoltzTraP2, band interpolation and Boltzmann transport (36 atoms, 8 bands, 177 irreducible k-points): 5 s on 4 vCPUs (AMD EPYC).", "Together these used 51 vCPU-minutes."]}}